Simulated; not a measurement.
{"formula": "ZrNi9Sb2", "space_group": "P4/mmm", "property": "orbital make-up of the electronic states", "method": {"name": "r²SCAN, with Löwdin's projections of the states", "program": "our DFT code", "known_error": "In our tests on 61 crystals, our DFT code and VASP agreed within 0.05 eV on a centre and 1 point on a share nine times in ten, but another choice of orbitals often changes a share by 10 to 60% of itself, and typically moves a centre by 0.1 eV, or by 0.3 for an early metal's d and 0.7 for a metal's p."}, "notes": ["Our DFT code projects the states on free atoms' orbitals, made orthogonal by Löwdin's method, and our own script averages over energy, so counts and shares are approximate.", "A shell's centre is the mean energy of the middle 80% of its filled states, over all its element's atoms, and its marks are the means around their 10% and 90% points. Its count includes its share of the bonds, so a formally empty shell has one too.", "Energies are from the Fermi level, and states are counted down to −12 eV, or −17 for Zr 4d, Sb 5s and Sb 5p. A shell may have gaps between its marks, so its centre is a mean and needn't be a level. Weight in a distant band can pull a mark far out, and the centre too.", "Densities of states are of both spins, and are converged to about 5%, except beside narrow peaks and in dips. Those at the Fermi level are averaged over about 0.1 eV, so beside a steep edge they take in its tail.", "The rest of the states lies in shells that aren't named, such as most elements' outer s, or in no orbital, as between the atoms. Most metals' empty p shells aren't projected on, so their neighbours' counts and shares take in part of that weight.", "These states are calculated without spin–orbit coupling, which would split Sb 5p."], "values": {"filled_shells": {"Zr 4d": {"electrons_per_atom": 3.2, "centre_eV": -3.3, "lower_mark_eV": -5.0, "upper_mark_eV": -1.5}, "Ni 3d": {"electrons_per_atom": 8.9, "centre_eV": -2.11, "lower_mark_eV": -3.8, "upper_mark_eV": -0.9}, "Sb 5s": {"electrons_per_atom": 1.6, "centre_eV": -11.14, "lower_mark_eV": -12.7, "upper_mark_eV": -4.7}, "Sb 5p": {"electrons_per_atom": 3.6, "centre_eV": -5.49, "lower_mark_eV": -7.6, "upper_mark_eV": -2.2}}, "states_at_the_fermi_level_per_eV_per_atom": 0.62, "mean_states_per_eV_per_atom_in_ranges_from_the_fermi_level": {"−1.5 to 0 eV": 1.45, "−0.3 to 0 eV": 0.41, "0 to 0.3 eV": 0.74, "0 to 1.5 eV": 0.54}, "shares_at_the_fermi_level_percent": {"Ni 3d": 75, "Sb 5p": 15, "Zr 4d": 4, "the rest": 5}, "states_at_the_fermi_level_per_eV_per_atom_of_its_element": {"Zr 4d": 0.28, "Ni 3d": 0.62, "Sb 5s": 0.015, "Sb 5p": 0.56}}, "structure": {"cell": {"a": 3.714, "c": 11.009}, "sites": [["Zr", "1a", 0, 0, 0], ["Ni", "1c", 0.5, 0.5, 0], ["Ni", "2e", 0, 0.5, 0.5], ["Ni", "2h", 0.5, 0.5, 0.336], ["Ni", "4i", 0, 0.5, 0.1683], ["Sb", "2g", 0, 0, 0.3339]], "relaxed_in": "r²SCAN", "starting_structure": "a calculated one from the Alexandria database"}, "ground_state": {"method": "r²SCAN", "program": "our DFT code", "energy_above_hull_meV_per_atom": 54, "magnetic_order": "none"}, "notes_on_the_results": {"notes": ["Within 1.5 eV of the Fermi level the density of states, per eV and atom and averaged over about 0.1 eV, is highest (3.82) at the lower end of that range. Within 1.5 eV of the Fermi level it is lowest (0.31) at −0.25 eV."]}, "run_times": {"this_property": ["Our DFT code, r²SCAN single point with density of states (12 atoms, 400 k-points, 1,944-point k-mesh for the density of states): 34 s on 16 vCPUs (AMD EPYC)."]}}